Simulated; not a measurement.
{"formula": "ThSb", "space_group": "Fm-3m", "property": "surface energy and work function", "of": {"face": "(1 0 0)", "termination": "ThSb, with ThSb at 3.18 Å beneath it as cut"}, "method": {"name": "r²SCAN+rVV10 on a slab", "program": "dft", "known_error": "In our r²SCAN tests, work functions were 0.2 eV too low on average and up to 0.7 (37 faces of 16 crystals), and five elements' mean surface energies within 21% of measurement; compounds' are untested."}, "notes": ["The surface stress is rough: in our test on one face of a metal, it went from 0.8 to 1.9 N/m with the mesh and the thickness.", "The cut breaks 9.9 Th–Sb (3.18 Å) bonds per nm², for the two new faces together.", "The slab is bare and stoichiometric. A learned potential (PET-OMat) chose its cut and starting positions, from which r²SCAN+rVV10 relaxed it. A reconstruction may have been missed, and no other thickness was tried.", "The values leave out spin–orbit coupling."], "values": {"surface_energy_J_per_m2": 0.83, "work_function_eV": 3.48, "tensile_surface_stress_averaged_over_directions_N_per_m": 1.9, "outer_atoms_move_out_from_slab_middle_A": {"Sb": 0.24, "Th": -0.2}}, "structure": {"cell": {"a": 6.351}, "sites": [["Th", "4a", 0, 0, 0], ["Sb", "4b", 0.5, 0.5, 0.5]], "relaxed_in": "r²SCAN+rVV10", "starting_structure": "a measured one from the Crystallography Open Database", "slab": {"atoms": 10, "thickness_A": 15.9, "surface_cell": {"a": 4.49, "b": 4.49, "gamma": 90.0}}}, "ground_state": {"method": "r²SCAN+rVV10", "program": "dft", "energy_above_hull_meV_per_atom": 0, "magnetic_order": "none"}, "run_times": {"this_property": ["The learned potential PET-OMat, first guess at the structure, which DFT may not use (2 atoms): 11 s on 4 vCPUs (AMD EPYC).", "The learned potential PET-OMat, screening and relaxations of candidate slabs, 3 runs (at most 112 atoms): from 17 s (1 face) to 57 s (8 faces) on 16 vCPUs (AMD EPYC), summing to 96 s.", "r²SCAN+rVV10 relaxation in a fixed cell (10 atoms, 81 k-points, cell with vacuum, 4 steps): 29 s on 4 vCPUs (Intel Xeon).", "r²SCAN+rVV10 relaxation in a fixed cell, 4 runs (cell with vacuum): from 33 s (14 atoms, 54 k-points, 5 steps) to 2.3 min (28 atoms, 30 k-points, 6 steps) on 16 vCPUs (Intel Xeon), summing to 4.7 min.", "r²SCAN+rVV10 single point, 5 runs: from 15 s (2 atoms, 3,549 k-points) to 2.1 min (4 atoms, 1,638 k-points) on 4 vCPUs, summing to 5.5 min.", "r²SCAN+rVV10 single point, 4 runs (cell with vacuum): from 32 s (16 atoms, 91 k-points) to 1.9 min (28 atoms, 63 k-points) on 16 vCPUs (Intel Xeon), summing to 3.6 min.", "Together these used 3.1 vCPU-hours.", "These runs were for 5 cuts of its faces together."]}}